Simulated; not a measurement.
{"formula": "C7H10ClN3O3S", "space_group": "P-1", "property": "electric field gradients and quadrupole couplings", "method": {"name": "r²SCAN+rVV10", "program": "dft", "known_error": "In our tests on 74 crystals, 83 quadrupole couplings of various elements lay typically 10% from the measured ones, and within 25% four times in five, though small ones can be far off."}, "notes": ["The gradients are for atoms at rest. Vzz is the tensor's principal value of largest size. A coupling is the size of eQVzz/h, for the isotope's tabulated quadrupole moment Q (Stone, IAEA, INDC(NDS)-0833, 2021). A site's number counts its element's sites in the structure's order.", "Our tests had no ²H, and no ¹⁴N in a molecule. Where water or a CH₃, NH₃ or NH₄ group turns, a measured coupling is an average, and can be far smaller.", "The remaining notes are on the crystal's structure and ground state.", "In a crystal of molecules, the gap in r²SCAN+rVV10 was typically 35 to 45% narrower than by G₀W₀ in our tests."], "values": {"sites": {"C1": {"Vzz_1e21_V_per_m2": 2.8, "asymmetry": 0.03}, "C2": {"Vzz_1e21_V_per_m2": 2.55, "asymmetry": 0.34}, "C3": {"Vzz_1e21_V_per_m2": -3.2, "asymmetry": 0.73}, "C4": {"Vzz_1e21_V_per_m2": 3.33, "asymmetry": 0.08}, "C5": {"Vzz_1e21_V_per_m2": -1.64, "asymmetry": 0.27}, "C6": {"Vzz_1e21_V_per_m2": 2.91, "asymmetry": 0.09}, "C7": {"Vzz_1e21_V_per_m2": 2.92, "asymmetry": 0.29}, "H1": {"Vzz_1e21_V_per_m2": 3.25, "asymmetry": 0.21, "isotope": "2H", "quadrupole_coupling_size_MHz": 0.224, "highest_NQR_line_MHz": 0.18}, "H2": {"Vzz_1e21_V_per_m2": 3.24, "asymmetry": 0.21, "isotope": "2H", "quadrupole_coupling_size_MHz": 0.224, "highest_NQR_line_MHz": 0.18}, "H3": {"Vzz_1e21_V_per_m2": 2.88, "asymmetry": 0.06, "isotope": "2H", "quadrupole_coupling_size_MHz": 0.199, "highest_NQR_line_MHz": 0.152}, "H4": {"Vzz_1e21_V_per_m2": 3.29, "asymmetry": 0.2, "isotope": "2H", "quadrupole_coupling_size_MHz": 0.227, "highest_NQR_line_MHz": 0.182}, "H5": {"Vzz_1e21_V_per_m2": 3.19, "asymmetry": 0.21, "isotope": "2H", "quadrupole_coupling_size_MHz": 0.221, "highest_NQR_line_MHz": 0.177}, "H6": {"Vzz_1e21_V_per_m2": 2.89, "asymmetry": 0.07, "isotope": "2H", "quadrupole_coupling_size_MHz": 0.199, "highest_NQR_line_MHz": 0.153}, "H7": {"Vzz_1e21_V_per_m2": 3.24, "asymmetry": 0.2, "isotope": "2H", "quadrupole_coupling_size_MHz": 0.224, "highest_NQR_line_MHz": 0.179}, "H8": {"Vzz_1e21_V_per_m2": 3.26, "asymmetry": 0.21, "isotope": "2H", "quadrupole_coupling_size_MHz": 0.226, "highest_NQR_line_MHz": 0.181}, "H9": {"Vzz_1e21_V_per_m2": 2.89, "asymmetry": 0.06, "isotope": "2H", "quadrupole_coupling_size_MHz": 0.2, "highest_NQR_line_MHz": 0.153}, "H10": {"Vzz_1e21_V_per_m2": 2.86, "asymmetry": 0.05, "isotope": "2H", "quadrupole_coupling_size_MHz": 0.198, "highest_NQR_line_MHz": 0.151}, "O1": {"Vzz_1e21_V_per_m2": 12.3, "asymmetry": 0.02, "isotope": "17O", "quadrupole_coupling_size_MHz": 7.63, "highest_NQR_line_MHz": 2.29}, "O2": {"Vzz_1e21_V_per_m2": 12.4, "asymmetry": 0.02, "isotope": "17O", "quadrupole_coupling_size_MHz": 7.66, "highest_NQR_line_MHz": 2.3}, "O3": {"Vzz_1e21_V_per_m2": 12.2, "asymmetry": 0.06, "isotope": "17O", "quadrupole_coupling_size_MHz": 7.55, "highest_NQR_line_MHz": 2.26}, "N1": {"Vzz_1e21_V_per_m2": -8.08, "asymmetry": 0.38, "isotope": "14N", "quadrupole_coupling_size_MHz": 3.99, "highest_NQR_line_MHz": 3.37}, "N2": {"Vzz_1e21_V_per_m2": -8.03, "asymmetry": 0.38, "isotope": "14N", "quadrupole_coupling_size_MHz": 3.97, "highest_NQR_line_MHz": 3.35}, "N3": {"Vzz_1e21_V_per_m2": -8.01, "asymmetry": 0.39, "isotope": "14N", "quadrupole_coupling_size_MHz": 3.96, "highest_NQR_line_MHz": 3.36}, "S": {"Vzz_1e21_V_per_m2": -0.63, "asymmetry": 0.73, "isotope": "33S", "quadrupole_coupling_size_MHz": 1.06, "highest_NQR_line_MHz": 0.575}, "Cl": {"Vzz_1e21_V_per_m2": 35.8, "asymmetry": 0.17, "Vzz_axis": "towards a neighbouring C", "isotope": "35Cl", "quadrupole_coupling_size_MHz": 70.7, "highest_NQR_line_MHz": 35.5}}}, "structure": {"cell": {"a": 7.046, "b": 7.288, "c": 11.307, "alpha": 79.75, "beta": 83.71, "gamma": 64.8}, "sites": [["C", "2i", 0.0327, 0.2668, 0.3869], ["C", "2i", 0.2172, 0.0853, 0.0517], ["C", "2i", 0.2339, 0.1433, 0.9285], ["C", "2i", 0.2518, 0.884, 0.0965], ["C", "2i", 0.2918, -0.0001, 0.8494], ["C", "2i", 0.3054, 0.7409, 0.0186], ["C", "2i", 0.3278, 0.7981, 0.896], ["H", "2i", 0.0395, 0.9844, 0.3834], ["H", "2i", 0.0747, 0.5288, 0.3742], ["H", "2i", 0.1747, 0.1991, 0.1113], ["H", "2i", 0.2498, 0.4855, 0.6142], ["H", "2i", 0.2607, 0.7211, 0.6071], ["H", "2i", 0.2352, 0.8403, 0.1924], ["H", "2i", 0.2847, -0.0093, 0.3763], ["H", "2i", 0.3059, 0.3004, 0.372], ["H", "2i", 0.3281, 0.5847, 0.0528], ["H", "2i", 0.3707, 0.6874, 0.8344], ["O", "2i", 0.0854, 0.1845, 0.6558], ["O", "2i", 0.402, 0.8715, 0.643], ["O", "2i", 0.4293, 0.1864, 0.6615], ["N", "2i", 0.1259, 0.066, 0.3832], ["N", "2i", 0.1472, 0.374, 0.3787], ["N", "2i", 0.176, 0.641, 0.599], ["S", "2i", 0.304, 0.0671, 0.6903], ["Cl", "2i", 0.1751, 0.3989, 0.8767]], "relaxed_in": "r²SCAN+rVV10", "starting_structure": "a measured one from the Crystallography Open Database"}, "ground_state": {"method": "r²SCAN+rVV10", "program": "dft", "energy_above_hull_meV_per_atom": 191, "magnetic_order": "none"}, "notes_on_the_results": {"notes": ["By Löwdin's projections, Cl's p orbital along the axis of Vzz holds 1.27 electrons, and the two across it 1.93 each on average. These counts move charge from anions to cations, so they compare only between sites with like neighbours, and to about 0.03 electron. In our tests such counts followed large changes of a gradient, but not always those of about 10%."]}, "run_times": {"this_property": ["r²SCAN+rVV10 single point with electric field gradients (50 atoms, 80 k-points): 28 s on 16 vCPUs (Intel Xeon).", "r²SCAN+rVV10 single point (50 atoms, 80 k-points): 32 s on 16 vCPUs (Intel Xeon).", "Together these used 16 vCPU-minutes."]}}